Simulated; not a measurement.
{"series": "β-Hydride elimination from NiPr2 in Ga(NiPr2)Z2, in the gas", "what_changes": "the ligand Z, which stays", "about": "These values are gathered from the members' own records, and the series may have further members that aren't given here. A pair of members is compared in the methods that have both. The methods disagree on it if two put it in opposite orders, each by more than any stated margin, and it's otherwise too close to tell if one is within that margin. Signs are counted likewise. A percentage is null where the mean size is within the margin. Agreement between methods doesn't show that they're right.", "quantities": [{"quantity": "the reaction's enthalpy at 298 K, in kJ/mol", "methods_and_checks": ["Single points, in Gaussian bases, on PBE0-D3(BJ) structures, with shared vibrational and spin–orbit terms. CCSD(T) is in a triple-zeta basis, with MP2's correction to quadruple zeta. A member may never have been made. The check that follows covers only the members that are marked as within it. On 16 measured enthalpies of reductive elimination (of H2, CH4, SiH4 or a halogen, mostly from groups 13 and 14), ωB97M-V is off by a mean of 11 kJ/mol (3.7%), and passes the marks that were set beforehand."], "members": [{"member": "GaH2(NiPr2) (Z = H)", "ωB97M-V": 115.5, "PBE0-D3(BJ)": 122.0, "r²SCAN-D4": 117.5, "ωB97M(2)": 121.8, "CCSD(T)": 124.4}, {"member": "GaMe2(NiPr2) (Z = Me)", "ωB97M-V": 112.2, "PBE0-D3(BJ)": 116.6, "r²SCAN-D4": 110.4, "ωB97M(2)": 117.1, "CCSD(T)": 120.2}, {"member": "GaCl2(NiPr2) (Z = Cl)", "ωB97M-V": 104.4, "PBE0-D3(BJ)": 110.6, "r²SCAN-D4": 102.4, "ωB97M(2)": 110.6, "CCSD(T)": 112.5}, {"member": "Ga(NiPr2)3 (Z = NiPr2, diisopropylamido)", "ωB97M-V": 85.5, "PBE0-D3(BJ)": 86.1, "r²SCAN-D4": 75.5, "ωB97M(2)": 83.2}], "agreement": {"margin": 4.0, "all methods": {"on_each_member's_sign": {"agree": 4, "disagree": 0}, "on_each_pair's_order": {"agree": 5, "disagree": 0, "too_close_to_tell": 1}}, "PBE0-D3(BJ) against ωB97M-V": {"on_each_member's_sign": {"agree": 4, "disagree": 0}, "on_each_pair's_order": {"agree": 5, "disagree": 0, "too_close_to_tell": 1}, "mean_difference": 4.42, "mean_absolute_difference_as_percent_of_the_mean_size": 4.2, "mean_absolute_difference_in_changes_between_members_as_percent_of_their_mean_size": 19.9}, "r²SCAN-D4 against ωB97M-V": {"on_each_member's_sign": {"agree": 4, "disagree": 0}, "on_each_pair's_order": {"agree": 5, "disagree": 0, "too_close_to_tell": 1}, "mean_difference": -2.95, "mean_absolute_difference_as_percent_of_the_mean_size": 3.8, "mean_absolute_difference_in_changes_between_members_as_percent_of_their_mean_size": 37.0}, "ωB97M(2) against ωB97M-V": {"on_each_member's_sign": {"agree": 4, "disagree": 0}, "on_each_pair's_order": {"agree": 5, "disagree": 0, "too_close_to_tell": 1}, "mean_difference": 3.77, "mean_absolute_difference_as_percent_of_the_mean_size": 4.7, "mean_absolute_difference_in_changes_between_members_as_percent_of_their_mean_size": 27.7}, "CCSD(T) against ωB97M-V": {"on_each_member's_sign": {"agree": 3, "disagree": 0}, "on_each_pair's_order": {"agree": 2, "disagree": 0, "too_close_to_tell": 1}, "mean_difference": 8.33, "mean_absolute_difference_as_percent_of_the_mean_size": 7.5, "mean_absolute_difference_in_changes_between_members_as_percent_of_their_mean_size": 8.1}}}, {"quantity": "the saddle point's enthalpy over the separate reactants at 298 K, in kJ/mol", "methods_and_checks": ["Single points, in Gaussian bases, on PBE0-D3(BJ) structures, with shared vibrational and spin–orbit terms. CCSD(T) is in a triple-zeta basis, with MP2's correction to quadruple zeta. A member may never have been made. The check that follows covers only the members that are marked as within it. A check on 9 measured activation energies (of β-hydride elimination from alkyls of B, Al and Ga, and of the decay of SiH4, Si2H6 and GeH4) missed its marks, as only 5 gave a saddle in PBE0. With ωB97M-V added for such saddles, 9 of the same cases give one, and ωB97M-V is off by a mean of 10 kJ/mol (6.3%), and most on Si2H6, whose saddle lies under its products. Its changes between like molecules are 83% off, and too few are clear for a verdict."], "members": [{"member": "GaH2(NiPr2) (Z = H)", "ωB97M-V": 132.4, "PBE0-D3(BJ)": 126.7, "r²SCAN-D4": 114.9, "ωB97M(2)": 134.6, "CCSD(T)": 134.6}, {"member": "GaMe2(NiPr2) (Z = Me)", "ωB97M-V": 136.3, "PBE0-D3(BJ)": 131.0, "r²SCAN-D4": 118.1, "ωB97M(2)": 137.7, "CCSD(T)": 137.8}, {"member": "GaCl2(NiPr2) (Z = Cl)", "ωB97M-V": 145.8, "PBE0-D3(BJ)": 141.2, "r²SCAN-D4": 130.5, "ωB97M(2)": 148.1, "CCSD(T)": 148.4}, {"member": "Ga(NiPr2)3 (Z = NiPr2, diisopropylamido)", "ωB97M-V": 150.6, "PBE0-D3(BJ)": 147.9, "r²SCAN-D4": 135.5, "ωB97M(2)": 153.4}], "agreement": {"margin": 4.0, "all methods": {"on_each_member's_sign": {"agree": 4, "disagree": 0}, "on_each_pair's_order": {"agree": 5, "disagree": 0, "too_close_to_tell": 1}}, "PBE0-D3(BJ) against ωB97M-V": {"on_each_member's_sign": {"agree": 4, "disagree": 0}, "on_each_pair's_order": {"agree": 5, "disagree": 0, "too_close_to_tell": 1}, "mean_difference": -4.58, "mean_absolute_difference_as_percent_of_the_mean_size": 3.2, "mean_absolute_difference_in_changes_between_members_as_percent_of_their_mean_size": 15.1}, "r²SCAN-D4 against ωB97M-V": {"on_each_member's_sign": {"agree": 4, "disagree": 0}, "on_each_pair's_order": {"agree": 5, "disagree": 0, "too_close_to_tell": 1}, "mean_difference": -16.5, "mean_absolute_difference_as_percent_of_the_mean_size": 11.7, "mean_absolute_difference_in_changes_between_members_as_percent_of_their_mean_size": 17.9}, "ωB97M(2) against ωB97M-V": {"on_each_member's_sign": {"agree": 4, "disagree": 0}, "on_each_pair's_order": {"agree": 5, "disagree": 0, "too_close_to_tell": 1}, "mean_difference": 2.17, "mean_absolute_difference_as_percent_of_the_mean_size": 1.5, "mean_absolute_difference_in_changes_between_members_as_percent_of_their_mean_size": 6.7}, "CCSD(T) against ωB97M-V": {"on_each_member's_sign": {"agree": 3, "disagree": 0}, "on_each_pair's_order": {"agree": 2, "disagree": 0, "too_close_to_tell": 1}, "mean_difference": 2.1, "mean_absolute_difference_as_percent_of_the_mean_size": 1.5, "mean_absolute_difference_in_changes_between_members_as_percent_of_their_mean_size": 8.2}}}]}